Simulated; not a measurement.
{"formula": "CaMn2PN", "space_group": "Cmcm", "property": "lattice thermal conductivity", "of": {"temperature_K": 300}, "method": {"name": "the phonons' Boltzmann equation with three-phonon, four-phonon and isotope scattering but none by spins, and wave-like tunnelling between branches, on forces from r²SCAN", "program": "The DFT code, phono3py 4.13 and FourPhonon 1.3, with our own scripts for the force constants", "known_error": "In our test of r²SCAN near 300 K on 44 crystals that are bonded in three dimensions, it lay typically 13% above single crystals' measured values and 50% above polycrystals', and one in ten was off by a factor of 2. None of those was a metal or a magnet, or held hydrogen."}, "notes": ["The conductivity is a mean over directions, for the perfect lattice as it is at 0 K, whether or not that survives to this temperature.", "The force constants were fitted to the forces in 128 randomly displaced supercells, with Born charges found by perturbation theory with PBEsol+U, on the crystal as relaxed in that, with a U of 3.9 eV on Mn.", "The forces are those of the antiferromagnetic state that was calculated, at 0 K. Heat that the spins carry is left out, and so is their scattering of phonons. That scattering would lower the lattice's part, above all where the spins are disordered. In our test at 300 K, MnF₂, MnO and MnTe, and NiO and Fe₂O₃ with a U, came out at 0.7 to 1.4 times their measured conductivities, but Cr₂O₃ at 3.4 times.", "The strongest bonds set the cubic forces' share, which says little of a loosely held atom.", "The carriers' medians are weighted by the heat that each mode carries, and that of the free path needn't be the product of the other two. These medians follow whichever modes still carry the heat, so more scattering can raise them.", "Branches are counted from the lowest at each wavevector.", "The phonons' mesh has 910 wavevectors, and a listed mode's share of the heat is that of all its equivalent wavevectors together. The modes nearest Γ also stand for the longer waves that the mesh misses, so their shares, and those of the lowest frequencies, depend on the mesh.", "Tunnelling between branches is in the conductivity, and is left out of the shares of the heat and of the medians.", "The grains' walls are taken to scatter every phonon. The values by axis within one grain include tunnelling.", "The crystal is taken as perfectly ordered, and any mixing of its elements on one kind of site, as in a solid solution, would usually lower the conductivity, and greatly if their masses differ widely.", "The heat capacity and the diffusivity too are the vibrations' alone.", "Wavevectors q are in the reciprocal axes of the conventional cell.", "The remaining notes are on the crystal's structure and ground state.", "r²SCAN can choose the wrong magnetic order, or give one to a crystal that really has none."], "caution": "The crystal's structure or ground state is in some doubt; see the notes after the results.", "structure": {"cell": {"a": 3.675, "b": 11.211, "c": 7.044}, "sites": [["Ca", "4c", 0, 0.4636, 0.25], ["Mn", "8f", 0, 0.1632, 0.0525], ["P", "4c", 0, 0.7344, 0.25], ["N", "4a", 0, 0, 0]], "relaxed_in": "r²SCAN", "starting_structure": "a calculated one, made by putting other elements into a structure from the Materials Project or the Crystallography Open Database and relaxing it with the learned potential PET-OMat"}, "values": {"conductivity_W_per_m_K": 11, "conductivity_by_axis_W_per_m_K": {"a": 11, "b": 9.8, "c": 13}, "isotopically_pure_conductivity_W_per_m_K": 11, "conductivity_in_100_nm_grains_W_per_m_K": 7.2, "conductivity_by_axis_within_one_100_nm_grain_W_per_m_K": {"a": 7.0, "b": 6.1, "c": 8.4}, "frequency_below_which_heat_is_carried_in_100_nm_grains_cm-1": {"50%": 106, "90%": 217}, "percent_of_heat_by_the_lowest_three_branches_in_100_nm_grains": 68, "lattice_thermal_diffusivity_mm2_per_s": 4.6, "isochoric_heat_capacity_MJ_per_m3_K": 2.44, "heat_carriers": {"median_free_path_nm": 40, "median_speed_km_per_s": 3.5, "median_lifetime_ps": 11, "percent_of_heat_capacity_that_carries_half_the_heat": 1.5}, "frequency_below_which_heat_is_carried_cm-1": {"50%": 87, "90%": 180}, "percent_of_heat_by_frequency_cm-1": {"0 to 50": 22, "50 to 75": 20, "75 to 100": 17, "100 to 125": 16, "125 to 150": 10, "150 to 175": 4, "175 to 200": 3, "200 to 225": 2, "225 to 250": 2, "over 250": 4}, "percent_of_heat_by_branch": {"1": 26, "2": 24, "3": 28, "4": 5, "5": 4, "6": 1, "7 to 30": 12}, "modes_that_carry_the_most_heat": [{"branch": 3, "at": "q = (0, 1/5, 1/7)", "equivalent_wavevectors": 4, "frequency_cm-1": 56, "speed_km_per_s": 6.2, "lifetime_ps": 34, "percent_of_heat": 2.4}, {"branch": 3, "at": "q = (0, 0, 1/7)", "equivalent_wavevectors": 2, "frequency_cm-1": 43, "speed_km_per_s": 6.3, "lifetime_ps": 52, "percent_of_heat": 2.3}, {"branch": 3, "at": "q = (1/13, 0, 0)", "equivalent_wavevectors": 2, "frequency_cm-1": 42, "speed_km_per_s": 5.9, "lifetime_ps": 57, "percent_of_heat": 2.3}, {"branch": 1, "at": "q = (1/13, 0, 1/7)", "equivalent_wavevectors": 4, "frequency_cm-1": 36, "speed_km_per_s": 3.5, "lifetime_ps": 87, "percent_of_heat": 2.1}, {"branch": 1, "at": "q = (1/13, 1/5, 1/7)", "equivalent_wavevectors": 8, "frequency_cm-1": 42, "speed_km_per_s": 3.6, "lifetime_ps": 42, "percent_of_heat": 1.8}, {"branch": 3, "at": "q = (1/13, 1/5, 1/7)", "equivalent_wavevectors": 8, "frequency_cm-1": 70, "speed_km_per_s": 6.0, "lifetime_ps": 15, "percent_of_heat": 1.8}, {"branch": 3, "at": "q = (0, 1/5, 0)", "equivalent_wavevectors": 2, "frequency_cm-1": 32, "speed_km_per_s": 5.4, "lifetime_ps": 65, "percent_of_heat": 1.8}, {"branch": 3, "at": "q = (1/13, 1/5, 0)", "equivalent_wavevectors": 4, "frequency_cm-1": 53, "speed_km_per_s": 5.7, "lifetime_ps": 28, "percent_of_heat": 1.7}], "heat_capacity_weighted_anharmonic_linewidth_percent_of_frequency": 1.0, "cubic_forces_at_classical_thermal_displacements_percent_of_harmonic": 17, "four_phonon_percent_of_heat_carrying_phonons_scattering": 4, "tunnelling_percent_of_conductivity": 2}, "ground_state": {"method": "r²SCAN", "program": "dft", "energy_above_hull_meV_per_atom": 0, "magnetic_order": "antiferromagnetic"}, "notes_on_the_results": {"notes": ["The conductivity would be 8% higher without four-phonon scattering, and 1% lower in the relaxation-time approximation.", "Our own correction for the longest sound waves, which phono3py's mesh samples poorly, gives 11% of the conductivity.", "By the fitted force constants, the lowest optical mode at Γ is 160 cm⁻¹, moving the atoms mostly along b, with 90% of its kinetic energy on Mn; and the lowest mode of the waves that double the cell, at q = (0, 0, 1/2), is 91 cm⁻¹, moving the atoms mostly along a, with 60% of its kinetic energy on Mn, 21% on Ca and 14% on P. A mode can be low because its atoms are heavy, so these shares needn't show which atom is held most loosely.", "A separate calculation of its harmonic spectrum, by frozen waves, found no imaginary mode at its own wavevectors.", "The remaining notes are on the crystal's structure and ground state.", "Calculated moments can open a gap as narrow as this crystal's in one that is really a metal, as r²SCAN's do in TaSe₂, though a real gap may also be wider."]}, "run_times": {"this_property": ["Drawing of randomly displaced supercells: 2 s on 4 vCPUs (AMD EPYC).", "r²SCAN single point, 132 runs (spin-polarised): from 15 s (30 atoms, 42 k-points) to 94 s (50 atoms, 60 k-points) on 16 vCPUs (AMD EPYC), summing to 1.9 h.", "PBEsol+U single point, 2 runs (10 atoms, spin-polarised): 16 s (72 k-points) and 29 s (240 k-points) on 4 vCPUs (AMD EPYC).", "PBEsol+U relaxation, 2 runs (10 atoms, 120 k-points, spin-polarised): 18 s (2 steps) and 41 s (7 steps) on 4 vCPUs (AMD EPYC).", "PBEsol+U single point with band energies (10 atoms, 240 k-points, bands at 98 k-points, spin-polarised): 19 s on 16 vCPUs (AMD EPYC).", "PBEsol+U single point with band energies, 2 runs (10 atoms, 240 k-points, spin-polarised): 26 s (bands at 12 k-points) and 28 s (bands at 10 k-points) on 4 vCPUs (AMD EPYC).", "PBEsol+U DFPT permittivity and Born charges with their ground state (10 atoms, 144 k-points, further k-points of its own for the field's response, spin-polarised): 53 s on 16 vCPUs (AMD EPYC).", "phono3py and FourPhonon, phonon Boltzmann transport with three-phonon scattering and randomly sampled four-phonon processes, after a fit of force constants to given forces (10 atoms, 910 three-phonon q-points): 3.9 min on 16 vCPUs (AMD EPYC).", "Together these used 31 vCPU-hours."]}}